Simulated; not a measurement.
{"formula": "BSF", "space_group": "P2_1/m", "property": "phonon spectrum", "method": {"name": "harmonic phonons by finite displacements in r²SCAN+rVV10", "program": "The DFT code for the forces and phonopy 4.13 for the interpolation, with our own scripts for the force constants and sums", "known_error": "In our tests of r²SCAN on insulators without moments, the highest optical frequency at Γ, without any longitudinal shift, was typically 1.3% from the measured one (91 crystals) and the entropy at 298 K 1.2% (62), with nine in ten within about 6 and 4%, but one soft polar mode was 30% too low."}, "notes": ["The force constants are from frozen waves at 10 distinct wavevectors, on a superlattice that is at least 11 Å across. One further wave was calculated apart, and the interpolation doesn't use it.", "The LO–TO splitting is from Born charges and ε∞ found by perturbation theory with r²SCAN.", "The optical frequencies at Γ are without the shift of the longitudinal modes.", "The sums over the modes are given whether or not the crystal survives to each temperature, and leave out anharmonicity and thermal expansion.", "An instability between the calculated wavevectors could be missed, as could a weak one to a uniform strain.", "The Debye temperature is that of a Debye spectrum with the same mean frequency, and can lie far from the usual one, which rests on the sound waves.", "A negative frequency is an imaginary one.", "Wavevectors q are in the reciprocal axes of the conventional cell.", "The remaining notes are on the crystal's structure and ground state.", "The gap in r²SCAN+rVV10 is typically 20 to 30% too narrow, by our tests."], "caution": "Some of these results are doubtful; see the notes after them.", "values": {"has_imaginary_modes": null, "highest_frequency_cm-1": 1304, "optical_frequencies_at_gamma_cm-1": [92, 161, 246, 248, 289, 300, 370, 470, 473, 545, 581, 584, 713, 1196, 1266], "highest_longitudinal_frequency_at_gamma_cm-1": 1276, "frequencies_at_zone_boundary_cm-1": {"q = (0, 0, 1/2)": [20, 36, 74, 84, 153, 251, 255, 283, 298, 373, 465, 473, 547, 581, 584, 742, 1241, 1276], "q = (1/2, 0, 0)": [31, 48, 70, 89, 161, 240, 244, 286, 297, 373, 469, 475, 545, 579, 587, 728, 1208, 1287], "q = (1/2, 0, 1/2)": [52, 64, 80, 91, 153, 247, 249, 278, 295, 376, 463, 474, 543, 579, 587, 748, 1226, 1304], "q = (1/2, 1/2, 1/2)": [106, 106, 164, 164, 283, 283, 295, 295, 373, 373, 460, 460, 517, 517, 735, 735, 1180, 1180], "q = (1/2, 1/2, 0)": [108, 108, 153, 153, 275, 275, 300, 300, 375, 375, 463, 463, 517, 517, 740, 740, 1175, 1175], "q = (0, 1/2, 1/2)": [108, 108, 175, 175, 282, 282, 291, 291, 370, 370, 458, 458, 517, 517, 742, 742, 1184, 1184], "q = (0, 1/2, 0)": [111, 111, 163, 163, 275, 275, 295, 295, 372, 372, 461, 461, 516, 516, 745, 745, 1178, 1178]}, "dispersion_cm-1": {"(ζ, 0, 0)": {"ζ = 0": [0, 0, 0, 92, 161, 246, 251, 289, 300, 370, 470, 474, 545, 581, 584, 727, 1218, 1266], "ζ = 1/8*": [-7, 6, 24, 93, 161, 246, 249, 289, 299, 371, 470, 474, 545, 572, 593, 727, 1216, 1269], "ζ = 1/4*": [10, 23, 46, 94, 162, 245, 245, 288, 298, 372, 469, 475, 545, 568, 598, 727, 1213, 1276], "ζ = 3/8*": [25, 40, 63, 91, 162, 242, 244, 286, 297, 373, 469, 475, 545, 572, 594, 727, 1210, 1284], "ζ = 1/2": [31, 48, 70, 89, 161, 240, 244, 286, 297, 373, 469, 475, 545, 579, 587, 728, 1208, 1287]}, "(0, ζ, 0)": {"ζ = 0": [0, 0, 0, 92, 161, 247, 248, 289, 300, 370, 470, 473, 545, 581, 713, 720, 1196, 1266], "ζ = 1/8": [26, 36, 92, 109, 183, 248, 259, 297, 337, 364, 462, 467, 529, 581, 701, 728, 1187, 1250], "ζ = 1/4*": [51, 87, 98, 165, 214, 254, 281, 325, 353, 405, 438, 458, 504, 563, 710, 730, 1176, 1215], "ζ = 3/8*": [92, 109, 135, 175, 244, 270, 296, 316, 359, 403, 451, 458, 499, 533, 731, 741, 1173, 1190], "ζ = 1/2": [111, 111, 163, 163, 275, 275, 295, 295, 372, 372, 461, 461, 516, 516, 745, 745, 1178, 1178]}, "(0, 0, ζ)": {"ζ = 0": [0, 0, 0, 92, 161, 246, 250, 289, 300, 370, 470, 477, 545, 581, 584, 744, 1252, 1266], "ζ = 1/8*": [7, 8, 31, 91, 159, 247, 251, 289, 299, 371, 469, 477, 546, 581, 584, 744, 1250, 1268], "ζ = 1/4*": [14, 19, 58, 86, 157, 249, 252, 287, 299, 372, 467, 476, 546, 581, 584, 743, 1245, 1272], "ζ = 3/8*": [18, 30, 76, 79, 154, 250, 254, 284, 298, 373, 466, 474, 546, 581, 584, 742, 1242, 1275], "ζ = 1/2": [20, 36, 74, 84, 153, 251, 255, 283, 298, 373, 465, 473, 547, 581, 584, 742, 1241, 1276]}}, "density_of_states": {"bin_width_cm-1": 100, "percent_of_modes": [12, 12, 17, 13, 14, 11, 2, 8, 0, 0, 0, 6, 5, 0]}, "mean_frequency_cm-1": 445, "mean_frequency_by_element_cm-1": {"B": 684, "S": 312, "F": 340}, "debye_temperature_of_the_mean_frequency_K": 854, "widest_gap_cm-1": 412, "branch_groups": [{"branches": 10, "range_cm-1": [0, 418], "kinetic_energy_percent": {"F": 46, "S": 45}}, {"branches": 2, "range_cm-1": [430, 479], "kinetic_energy_percent": {"S": 46, "B": 27, "F": 27}}, {"branches": 4, "range_cm-1": [497, 756], "kinetic_energy_percent": {"B": 81, "S": 14}}, {"branches": 2, "range_cm-1": [1168, 1304], "kinetic_energy_percent": {"B": 69, "F": 31}}], "zero_point_energy_meV_per_atom": 82.8, "vibrational_free_energy_meV_per_atom": {"50 K": 82, "100 K": 81, "200 K": 71, "298 K": 55, "600 K": -27, "1000 K": -188}, "vibrational_entropy_J_per_K_mol_atoms": {"50 K": 1.9, "100 K": 5.4, "200 K": 12.5, "298 K": 18.7, "600 K": 32.6, "1000 K": 44.3}, "isochoric_heat_capacity_J_per_K_mol_atoms": {"50 K": 3.2, "100 K": 7.2, "200 K": 13.6, "298 K": 17.3, "600 K": 22.0, "1000 K": 23.7}, "isochoric_specific_heat_at_298_K_J_per_g_K": 0.841, "mean_on_site_force_constant_N_per_m": {"B": 369, "S": 232, "F": 246}, "rms_displacement_along_one_axis_at_298_K_Å": null, "rms_displacement_along_one_axis_at_0_K_Å": null, "rms_displacement_by_axis_at_298_K_Å": null}, "structure": {"cell": {"a": 4.895, "b": 3.068, "c": 5.971, "beta": 94.47}, "sites": [["B", "2e", 0.0291, 0.25, 0.3297], ["S", "2e", 0.2141, 0.25, 0.6422], ["F", "2e", 0.1891, 0.25, 0.1585]], "relaxed_in": "r²SCAN+rVV10", "starting_structure": "a calculated one from the Alexandria database"}, "ground_state": {"method": "r²SCAN+rVV10", "program": "dft", "energy_above_hull_meV_per_atom": 73, "magnetic_order": "none"}, "notes_on_the_results": {"notes": ["No mode is imaginary at the wavevectors that were calculated. Between them the interpolation dips to 15i cm⁻¹ in a few modes, which is probably its own error. Calculated directly at q = (0, 1/8, 0), where it gave 14i, the lowest mode is 26 cm⁻¹. At its other dips, calculated directly, the lowest mode is 13 cm⁻¹ at q = (1/6, 0, 0).", "The zone's boundary is listed only where a wave doubles the cell. The softest mode there has 53% of its kinetic energy on S, 29% on F and 18% on B, and moves the atoms mostly along b.", "The displacements are unsettled and may be far off, and the sums at 50 to 200 K are less sure than the rest, since they rest on the longest waves, which the interpolation makes too soft.", "A mode at Γ or on the zone's boundary is too soft, beside the calculation's noise, to be sure of its frequency or that it's real.", "The dispersion's lines are in the reciprocal axes of the conventional cell, and run from Γ up to the wave that doubles the primitive cell. A point with * is interpolated, which is least sure for the lowest branches, and can make a real mode imaginary. At ζ = 0 the longitudinal modes have their shift for that direction. Here the interpolation may well make the lowest modes too soft.", "The remaining notes are on the crystal's structure and ground state.", "The crystal lies 73 meV per atom above another structure of this formula, one from our own calculations in space group P3m1, whose strongest bonds, judged by their lengths, form layers."]}, "run_times": {"this_property": ["r²SCAN+rVV10 single point, 15 runs (6 atoms): from 8 s (270 k-points) to 17 s (256 k-points) on 4 vCPUs (Intel Xeon), summing to 3.2 min.", "r²SCAN+rVV10 single point, 67 runs: from 5 s (12 atoms, 128 k-points) to 31 s (36 atoms, 45 k-points) on 16 vCPUs, summing to 14 min.", "r²SCAN DFPT permittivity and Born charges with their ground state (6 atoms, 96 k-points, further k-points of its own for the field's response): 32 s on 4 vCPUs (Intel Xeon).", "phonopy, phonon spectrum and thermal properties from given force constants (6 atoms): 2 s on 4 vCPUs (Intel Xeon).", "phonopy, phonon density of states from given force constants (6 atoms): 2 s on 4 vCPUs (Intel Xeon).", "phonopy, phonon dispersion from given force constants (6 atoms): 2 s on 4 vCPUs (Intel Xeon).", "Together these used 4.1 vCPU-hours."]}}